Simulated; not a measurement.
{"formula": "Ba2MnZrSe5", "space_group": "Cmc2_1", "property": "phonon spectrum", "method": {"name": "harmonic phonons by finite displacements in r²SCAN+rVV10", "program": "The DFT code for the forces and phonopy 4.13 for the interpolation, with our own scripts for the force constants and sums", "known_error": "In our tests of r²SCAN on magnetic insulators, mostly with a U, the highest optical frequency at Γ, without any longitudinal shift, was typically 1% from the measured one and at worst 35% (17 crystals), and the entropy, which lacks the spins' part, up to 22% too low (4)."}, "notes": ["The force constants are from frozen waves at 8 distinct wavevectors, on a superlattice that is at least 8 Å across.", "Its magnetic state has less symmetry than its space group, as has any distortion that comes with it, which can split modes, and where it makes two kinds of one named point, the softer is listed.", "The LO–TO splitting is from Born charges and ε∞ found by perturbation theory with PBEsol+U, on the crystal as relaxed in PBEsol+U, with a U of 3.9 eV on Mn, so the longitudinal modes and the highest frequency are less sure than the rest.", "On a superlattice under 10 Å across the displacements may be off by 5% or more, since it has few of the long waves on which they rest.", "The sums over the modes are given whether or not the crystal survives to each temperature, and leave out anharmonicity, thermal expansion and the spins' part.", "An instability between the calculated wavevectors could be missed, as could a weak one to a uniform strain.", "The Debye temperature is that of a Debye spectrum with the same mean frequency, and can lie far from the usual one, which rests on the sound waves.", "The dispersion's lines are in the reciprocal axes of the conventional cell, and run from Γ up to the wave that doubles the primitive cell. A point with * is interpolated, which is least sure for the lowest branches, and can make a real mode imaginary. At ζ = 0 the longitudinal modes have their shift for that direction. On a superlattice under 10 Å across, a low mode with * can be off by half or more, as one was in our test of HfVGe. The moments make some equivalent directions unlike. Each line is only one of those, and its indices don't say which.", "Wavevectors q are in the reciprocal axes of the conventional cell. After ≡ comes the shortest equivalent one.", "The remaining notes are on the crystal's structure and ground state.", "Without a U, the gap in r²SCAN+rVV10 of a compound with moments on an open d shell can be several times too narrow.", "r²SCAN+rVV10 can choose the wrong magnetic order, or give one to a crystal that really has none."], "structure": {"cell": {"a": 4.17, "b": 18.48, "c": 13.121}, "sites": [["Ba", "4a", 0, 0.1116, 0], ["Ba", "4a", 0, 0.127, 0.374], ["Mn", "4a", 0, 0.4389, 0.2429], ["Zr", "4a", 0, 0.2073, 0.6682], ["Se", "4a", 0, 0.0603, 0.6372], ["Se", "4a", 0, 0.2873, 0.0334], ["Se", "4a", 0, 0.3059, 0.3102], ["Se", "4a", 0, 0.3483, 0.6835], ["Se", "4a", 0, 0.5007, 0.4077]], "relaxed_in": "r²SCAN+rVV10", "starting_structure": "a calculated one from the Alexandria database"}, "values": {"has_imaginary_modes": false, "highest_frequency_cm-1": 270, "optical_frequencies_at_gamma_cm-1": [34, 41, 46, 48, 50, 56, 64, 64, 65, 68, 68, 72, 74, 78, 84, 85, 86, 91, 92, 96, 103, 109, 116, 119, 121, 124, 126, 133, 137, 140, 140, 141, 143, 146, 146, 151, 155, 165, 165, 170, 173, 181, 182, 199, 208, 211, 216, 232, 232, 258, 269], "frequencies_at_zone_boundary_cm-1": {"q = (1, 0, 0) ≡ (0, 1, 0)": [22, 35, 37, 37, 38, 44, 45, 53, 56, 57, 59, 59, 64, 69, 70, 73, 75, 84, 89, 92, 96, 96, 96, 98, 104, 116, 119, 122, 127, 129, 134, 135, 138, 140, 140, 142, 145, 145, 151, 152, 165, 168, 171, 176, 182, 183, 200, 216, 227, 232, 232, 245, 258, 270], "q = (0, 0, 1/2)": [23, 23, 29, 29, 41, 41, 51, 51, 55, 55, 60, 60, 67, 67, 77, 77, 80, 80, 88, 88, 94, 94, 99, 99, 115, 115, 119, 119, 128, 128, 135, 135, 141, 141, 142, 142, 150, 150, 154, 154, 165, 165, 173, 173, 182, 182, 208, 208, 216, 216, 232, 232, 267, 267], "q = (1, 0, 1/2) ≡ (0, 1, 1/2)": [31, 31, 39, 39, 40, 40, 48, 48, 56, 56, 61, 61, 65, 65, 73, 73, 79, 79, 88, 88, 95, 95, 97, 97, 114, 114, 119, 119, 126, 126, 135, 135, 139, 139, 141, 141, 146, 146, 155, 155, 166, 166, 171, 171, 183, 183, 210, 210, 232, 232, 232, 232, 267, 267], "q = (1/2, 1/2, 0)": [48, 49, 58, 59, 62, 66, 67, 70, 72, 73, 76, 77, 79, 84, 85, 87, 89, 91, 93, 96, 102, 115, 116, 117, 122, 122, 125, 127, 128, 130, 132, 132, 137, 141, 143, 144, 151, 152, 158, 158, 165, 166, 176, 177, 181, 182, 194, 195, 202, 203, 230, 232, 254, 256], "q = (1/2, 1/2, 1/2)": [48, 48, 59, 59, 65, 65, 67, 67, 73, 73, 78, 78, 80, 80, 85, 85, 89, 89, 94, 94, 110, 110, 118, 118, 123, 123, 125, 125, 129, 129, 132, 132, 139, 139, 144, 144, 152, 152, 158, 158, 166, 166, 178, 178, 181, 181, 195, 195, 203, 203, 231, 231, 256, 256]}, "dispersion_cm-1": {"(ζ, 0, 0)": {"ζ = 0": [0, 0, 0, 34, 41, 46, 48, 56, 60, 64, 64, 65, 68, 72, 74, 77, 78, 84, 85, 86, 91, 96, 103, 109, 116, 119, 121, 122, 124, 126, 133, 137, 140, 141, 143, 146, 146, 151, 155, 165, 165, 170, 173, 181, 182, 191, 199, 209, 211, 216, 232, 242, 258, 269], "ζ = 1/2*": [48, 49, 58, 60, 61, 64, 68, 69, 72, 73, 77, 77, 82, 82, 84, 86, 89, 90, 93, 97, 102, 115, 116, 118, 121, 123, 124, 127, 128, 130, 132, 132, 136, 142, 143, 144, 152, 152, 158, 158, 165, 166, 176, 177, 180, 183, 194, 195, 202, 203, 230, 232, 254, 256], "ζ = 1": [22, 35, 37, 37, 38, 44, 45, 53, 56, 57, 59, 59, 64, 69, 70, 73, 75, 84, 89, 92, 96, 96, 96, 98, 104, 116, 119, 122, 127, 129, 134, 135, 138, 140, 140, 142, 145, 145, 151, 152, 165, 168, 171, 176, 182, 183, 200, 216, 227, 232, 232, 245, 258, 270]}, "(0, ζ, 0)": {"ζ = 0": [0, 0, 0, 34, 41, 46, 48, 50, 56, 64, 65, 66, 68, 68, 72, 74, 79, 84, 85, 87, 91, 92, 96, 103, 109, 116, 119, 121, 125, 126, 133, 137, 140, 140, 141, 143, 146, 147, 153, 155, 165, 168, 173, 181, 181, 184, 199, 211, 216, 232, 232, 242, 258, 269], "ζ = 1/2*": [16, 20, 28, 36, 41, 44, 46, 49, 56, 57, 63, 64, 65, 70, 73, 77, 80, 84, 85, 86, 92, 94, 96, 102, 109, 116, 119, 122, 125, 128, 133, 136, 139, 140, 142, 142, 145, 146, 152, 154, 165, 168, 171, 177, 182, 183, 200, 216, 220, 232, 232, 244, 258, 270], "ζ = 1": [22, 35, 37, 37, 38, 44, 45, 53, 56, 57, 59, 59, 64, 69, 70, 73, 75, 84, 89, 92, 96, 96, 96, 98, 104, 116, 119, 122, 127, 129, 134, 135, 138, 140, 140, 142, 145, 145, 151, 152, 165, 168, 171, 176, 182, 183, 200, 216, 227, 232, 232, 245, 258, 270]}, "(0, 0, ζ)": {"ζ = 0": [0, 0, 0, 37, 41, 46, 48, 50, 56, 64, 64, 67, 68, 71, 72, 74, 78, 85, 85, 88, 91, 92, 96, 104, 110, 116, 119, 121, 124, 130, 133, 137, 140, 141, 143, 144, 146, 150, 151, 156, 165, 166, 170, 176, 181, 182, 209, 210, 211, 216, 232, 232, 266, 269], "ζ = 1/4*": [12, 15, 21, 33, 38, 49, 50, 51, 53, 57, 64, 66, 67, 68, 73, 75, 79, 84, 86, 88, 92, 95, 95, 102, 112, 117, 118, 120, 125, 130, 133, 136, 141, 141, 142, 143, 148, 150, 152, 156, 165, 165, 171, 176, 181, 182, 208, 209, 213, 217, 232, 232, 266, 268], "ζ = 1/2": [23, 23, 29, 29, 41, 41, 51, 51, 55, 55, 60, 60, 67, 67, 77, 77, 80, 80, 88, 88, 94, 94, 99, 99, 115, 115, 119, 119, 128, 128, 135, 135, 141, 141, 142, 142, 150, 150, 154, 154, 165, 165, 173, 173, 182, 182, 208, 208, 216, 216, 232, 232, 267, 267]}}, "density_of_states": {"bin_width_cm-1": 20, "percent_of_modes": [0, 3, 10, 13, 13, 8, 14, 13, 10, 4, 4, 4, 3, 1]}, "mean_frequency_cm-1": 126, "mean_frequency_by_element_cm-1": {"Ba": 88, "Mn": 164, "Zr": 135, "Se": 133}, "debye_temperature_of_the_mean_frequency_K": 242, "widest_gap_cm-1": 8, "branch_groups": [{"branches": 52, "range_cm-1": [0, 246], "kinetic_energy_percent": {"Se": 56, "Ba": 23, "Zr": 11}}, {"branches": 2, "range_cm-1": [254, 270], "kinetic_energy_percent": {"Mn": 64, "Se": 33}}], "zero_point_energy_meV_per_atom": 23.5, "vibrational_free_energy_meV_per_atom": {"50 K": 22, "100 K": 16, "200 K": -9, "298 K": -46, "600 K": -203, "1000 K": -471}, "vibrational_entropy_J_per_K_mol_atoms": {"50 K": 6.2, "100 K": 16.5, "200 K": 31.3, "298 K": 40.7, "600 K": 57.8, "1000 K": 70.5}, "isochoric_heat_capacity_J_per_K_mol_atoms": {"50 K": 10.7, "100 K": 18.8, "200 K": 23.0, "298 K": 24.0, "600 K": 24.7, "1000 K": 24.9}, "isochoric_specific_heat_at_298_K_J_per_g_K": 0.265, "mean_on_site_force_constant_N_per_m": {"Ba": 73, "Mn": 107, "Zr": 118, "Se": 93}, "rms_displacement_along_one_axis_at_298_K_Å": {"Ba": 0.112, "Mn": 0.124, "Zr": 0.109, "Se": 0.107}, "rms_displacement_along_one_axis_at_0_K_Å": {"Ba": 0.041, "Mn": 0.052, "Zr": 0.043, "Se": 0.045}, "rms_displacement_by_axis_at_298_K_Å": {"Ba": {"a": 0.095, "b": 0.116, "c": 0.123}, "Mn": {"a": 0.116, "b": 0.132, "c": 0.123}, "Zr": {"a": 0.109, "b": 0.102, "c": 0.116}, "Se": {"a": 0.1, "b": 0.106, "c": 0.113}}}, "ground_state": {"method": "r²SCAN+rVV10", "program": "dft", "energy_above_hull_meV_per_atom": 27, "magnetic_order": "antiferromagnetic"}, "notes_on_the_results": {"notes": ["The optical frequencies at Γ are without the shift of the longitudinal modes, which takes none above the highest.", "The zone's boundary is listed only where a wave doubles the cell. The softest mode there has 50% of its kinetic energy on Ba, 36% on Se and 13% on Zr, and moves the atoms mostly along c. Ba moves furthest.", "The forces are those of its calculated antiferromagnetic order at 0 K."]}, "run_times": {"this_property": ["r²SCAN+rVV10 single point, 244 runs (spin-polarised): from 62 s (36 atoms, 64 k-points) to 14 min (72 atoms, 32 k-points) on 16 vCPUs, summing to 20 h.", "PBEsol+U single point, 3 runs (36 atoms, spin-polarised): from 20 s (12 k-points) to 84 s (48 k-points) on 16 vCPUs (Intel Xeon), summing to 2.5 min.", "PBEsol+U relaxation (36 atoms, 24 k-points, spin-polarised, 7 steps): 2.0 min on 16 vCPUs (Intel Xeon).", "PBEsol+U single point with band energies, 2 runs (36 atoms, 40 k-points, spin-polarised): 2.6 min (bands at 25 k-points) and 5.2 min (bands at 78 k-points) on 16 vCPUs (Intel Xeon).", "PBEsol+U DFPT permittivity and Born charges with their ground state (36 atoms, 40 k-points, further k-points of its own for the field's response, spin-polarised): 15 min on 16 vCPUs (Intel Xeon).", "phonopy, phonon spectrum and thermal properties from given force constants (18 atoms): 4 s on 4 vCPUs (AMD EPYC).", "phonopy, phonon density of states from given force constants (18 atoms): 2 s on 4 vCPUs (AMD EPYC).", "phonopy, phonon dispersion from given force constants (18 atoms): 1 s on 4 vCPUs (AMD EPYC).", "Together these used 324 vCPU-hours."]}}